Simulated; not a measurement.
{"formula": "K2NaZnF6", "space_group": "Fm-3m", "property": "magnetic ground state among collinear orders", "method": {"name": "r²SCAN", "program": "dft", "known_error": "On oxides and halides that come out as metals without a U in our tests, it told rightly whether a magnet has a net moment or is an antiferromagnet in 25 of 44, and gave moments to 32 of 38 that have no magnetic order. Its competing phases and elements may have used any of our builds. Put on one zero, their energies agreed within 0.13 meV per atom in nine of ten, but about one magnetic run in fifty ended in another state."}, "notes": ["The moments are spins alone, and a site's is that within a sphere whose radius is about 0.4 of its atom's shortest bond.", "Without a U, r²SCAN can turn an insulating oxide or halide with moments into a metal.", "r²SCAN can give a metal moments that are too large, or that the real one lacks, and can choose the wrong order."], "caution": "Some of these results are doubtful; see the notes after them.", "values": {"magnetic_order": "ferromagnetic", "kind_of_order_is_decided_in_this_method": true, "net_moment_μB_per_formula_unit": 1.0, "magnetisation_T": 0.083, "site_moments_μB": {"Zn": 0.28, "F": 0.12}, "spin_polarisation_at_fermi_level_percent": -100, "whole_band_gap_of_the_insulating_spin_eV": 7.53, "list_of_orders": [{"order": "parallel spins", "energy_meV_per_magnetic_atom": 0}, {"order": "spins opposed in 1/4 of the Zn–Zn pairs at 5.83 Å", "energy_meV_per_magnetic_atom": 9.8}, {"order": "spins opposed in half of the Zn–Zn pairs at 5.83 Å", "energy_meV_per_magnetic_atom": 17.3}, {"order": "spins opposed in 2/3 of the Zn–Zn pairs at 5.83 Å", "energy_meV_per_magnetic_atom": 34}]}, "structure": {"cell": {"a": 8.25}, "sites": [["K", "8c", 0.25, 0.25, 0.25], ["Na", "4a", 0, 0, 0], ["Zn", "4b", 0.5, 0.5, 0.5], ["F", "24e", 0.2662, 0, 0]], "relaxed_in": "r²SCAN", "starting_structure": "a calculated one from the Alexandria database"}, "ground_state": {"method": "r²SCAN", "program": "dft", "energy_above_hull_meV_per_atom": 0}, "notes_on_the_results": {"notes": ["By their coarse meshes of k-points, the list's energies can be several meV off.", "The polarisation is averaged over about 0.1 eV, and is negative since it favours the minority spin.", "This is the lowest state found from nine collinear starts. The list's distances and energies, per Zn, are from rougher runs with fewer k-points, on the structure relaxed from parallel spins. With the two compared states relaxed and with the full k-points, the best other state of short period (spins opposed in half of the pairs at 5.83 Å) lies 15.0 meV per Zn higher. An order that turns over less often, as with two layers up and two down, or unevenly, as with one spin in four, lies closer to parallel spins, at +9.4 meV per Zn with the full k-points, but isn't counted as the best other state. The list leaves out the state without moments, which lies at +168.", "The Zn ions lie on a symmetry axis and, by a rough count from the net moment, may have their d level partly filled. Uniform strains that split it led to no clearly lower state, but no run started from a Jahn–Teller distortion that alternates from ion to ion. So r²SCAN could have missed a gap that needs such a distortion, or an order of the orbitals or charges.", "It is a half-metal, with its gap in the majority spin."]}}